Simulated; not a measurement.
{"formula": "Al10Ge2O19", "space_group": "Cmc2_1", "property": "vacancy", "of": {"defect": "O vacancy", "site": ["O", "4a", 0, 0.0982, 0.7579], "charge": 0}, "method": {"name": "r²SCAN supercell, relaxed in a fixed cell", "program": "dft", "known_error": "In 25 pure metals the vacancy's energy was 0.3 eV from the measured one on average and up to 1.1 eV off, and O's in twelve oxides 0.8 eV and up to 1.9; no alloy or metallic compound was checked, and of magnetic compounds only two oxides, whose O vacancies were 0.3 and 0.9 eV too high."}, "notes": ["It is in a supercell of 124 atoms that repeats every 9.7 Å.", "In the compound the chemical potential of O is at most its element's, and wherever it is lower, the vacancy costs less by as much.", "Only the neutral defect was calculated, though in a crystal with a gap a charged one may cost less.", "An element's sites are numbered in the order in which the structure lists them.", "The remaining notes are on the crystal's structure and ground state.", "The gap in r²SCAN is typically 20 to 30% too narrow, by our tests."], "values": {"formation_energy_with_its_atom_put_in_its_element_eV": 3.51, "the_same_with_no_atom_moved_eV": 4.65, "element_as": "O₂ molecules", "change_of_net_moment_muB": 0.0}, "structure": {"cell": {"a": 5.866, "b": 30.504, "c": 7.754}, "sites": [["Al", "4a", 0, 0.0236, 0], ["Al", "4a", 0, 0.0986, 0.3449], ["Al", "4a", 0, 0.2767, 0.0299], ["Al", "4a", 0, 0.3557, 0.3635], ["Al", "4a", 0, 0.4016, 0.8438], ["Al", "4a", 0, 0.4716, 0.5138], ["Al", "8b", 0.2431, 0.4411, 0.1712], ["Al", "8b", 0.2472, 0.3147, 0.6992], ["Ge", "4a", 0, 0.118, 0.9658], ["Ge", "4a", 0, 0.2552, 0.3871], ["O", "4a", 0, 0.0257, 0.6053], ["O", "4a", 0, 0.0758, 0.1267], ["O", "4a", 0, 0.0982, 0.7579], ["O", "4a", 0, 0.1535, 0.2719], ["O", "4a", 0, 0.2254, 0.139], ["O", "4a", 0, 0.282, 0.5899], ["O", "4a", 0, 0.3033, 0.2409], ["O", "4a", 0, 0.3428, 0.8011], ["O", "4a", 0, 0.4022, 0.2446], ["O", "4a", 0, 0.4275, 0.6506], ["O", "4a", 0, 0.4753, 0.0988], ["O", "8b", 0.2447, 0.1524, 0.9885], ["O", "8b", 0.2468, 0.0893, 0.4586], ["O", "8b", 0.2463, 0.2764, 0.8996], ["O", "8b", 0.249, 0.468, 0.3876]], "relaxed_in": "r²SCAN", "starting_structure": "a calculated one from the Materials Project"}, "ground_state": {"method": "r²SCAN", "program": "dft", "energy_above_hull_meV_per_atom": 67, "magnetic_order": "none"}, "notes_on_the_results": {"notes": ["Of the sites that DFT relaxed, the cheapest is O3.", "Relaxing moves the nearest atoms: 1 Ge by 0.28 Å inwards; 2 Al by 0.15 Å outwards.", "The crystal's gap in r²SCAN is 3.02 eV, and the vacancy leaves no level deep in it, and no free electrons or holes. Its filled levels lie in the valence band or near it, so any electrons that it frees lie that low, which doesn't rule out a deep donor.", "A learned potential (PET-OMat) gave DFT its first guesses, and found no other low minimum by pushing the atoms around this vacancy. Also relaxed: O7, 0.67 eV higher (its largest move is Al's 1.07 Å and its shortest new contact is Al–O at 1.81 Å); O6, 0.74 eV higher (its largest move is Ge's 0.50 Å); O2, 1.11 eV higher (its largest move is Al's 0.88 Å and its shortest new contact is Al–O at 1.91 Å). Further sites were relaxed only with that potential, which puts O11, O12, O14 and 8 more higher, though it can misrank them."]}, "run_times": {"this_property": ["The learned potential PET-OMat, relaxations of a supercell with a vacancy (123 atoms, 15 defect positions): 4.2 min on 16 vCPUs (AMD EPYC).", "r²SCAN relaxation in a fixed cell, 8 runs (9 k-points): from 74 s (123 atoms, 6 steps) to 1.9 min (123 atoms, 11 steps) on 16 vCPUs (Intel Xeon), summing to 12 min.", "r²SCAN single point, 21 runs: from 20 s (62 atoms, 18 k-points) to 1.9 min (123 atoms, 9 k-points, spin-polarised) on 16 vCPUs (Intel Xeon), summing to 26 min.", "Together these used 11 vCPU-hours.", "Its runs, timed or not, include those on the perfect crystal, but not any shared ones behind its element's energy."]}}